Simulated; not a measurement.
{"formula": "PbBiO2Cl", "space_group": "Cmcm", "property": "relaxed structure and ground state", "method": {"name": "RPBE", "program": "dft", "in_general": "The crystal is relaxed with density functional theory in a plane-wave PAW code, using RPBE, a GGA functional, with spin. DFT starts from a learned potential's guess (PET-MAD or PET-OMat) where that lies near the starting structure, and from the starting structure too where the guess goes far. A few collinear magnetic orders are tried wherever a moment survives, and the relaxation keeps the starting symmetry unless such an order lowers it. All this is at 0 K, for perfectly ordered crystals, without zero-point energy, spin–orbit coupling, a Hubbard U or long-range dispersion forces.", "caveats": ["Spin–orbit coupling, which is left out, may narrow this gap. In our tests on 266 insulators with bismuth, pooled over methods from PBE and r²SCAN to hybrids and G₀W₀, it took 0.45 eV off the gap in the median, and up to 1.7."]}, "values": {"volume_Å3_per_atom": 21.88, "density_g_per_cm3": 7.34, "formation_energy_eV_per_atom": -1.166, "band_gap_eV": 2.32, "least_direct_gap_eV": 2.37, "magnetic_order": "none"}, "structure": {"cell": {"a": 5.802, "b": 13.178, "c": 5.724}, "sites": [["Pb", "4c", 0, 0.1036, 0.25], ["Bi", "4c", 0, 0.4167, 0.25], ["O", "8e", 0.2645, 0, 0], ["Cl", "4c", 0, 0.7581, 0.25]], "relaxed_in": "RPBE", "starting_structure": "a measured one from the Crystallography Open Database", "before_relaxation": {"space_group": "Cmcm", "cell": {"a": 5.627, "b": 12.425, "c": 5.575}, "sites": [["Pb", "4c", 0, 0.115, 0.25], ["Bi", "4c", 0, 0.41, 0.25], ["O", "8e", 0.25, 0, 0], ["Cl", "4c", 0, 0.75, 0.25]]}}, "measured": ["Measured at an unlisted temperature: a = 5.627 Å, b = 12.425 Å and c = 5.575 Å (Arkiv for Mineralogi och Geologi 2, 565, 1960; COD 9012425). The relaxed volume is 12.3% larger. In the measured cell, the relaxed fractional coordinates put every atom within 0.15 Å of its measured place."], "notes_on_the_results": {"notes": ["Relaxed PbBiO₂Cl: space group Cmcm, 10 atoms in the primitive cell, 21.88 Å³ per atom, 7.34 g/cm³", "Neighbours: Pb has 4 O at 2.50 Å and 4 Cl (2 at 3.39 and 2 at 3.54 Å). Bi has 4 O at 2.26 Å [BiO₄, all to one side, with angles of 74, 78 and 122°]. O has 2 Bi at 2.26 Å (106° apart) and 2 Pb at 2.50 Å. Cl has 4 Pb (2 at 3.39 and 2 at 3.54 Å). The shortest Bi–Bi distance is 3.61 Å, Pb–Bi 3.81 Å and Pb–Pb 3.96 Å.", "Formation energy: −1.166 eV per atom, from fcc Pb (space group Fm-3m), rhombohedral Bi (space group R-3m), O₂ molecules and Cl₂ molecules.", "Magnetism: no moments survive from a start with parallel spins.", "Band gap (RPBE): 2.32 eV, indirect, from a point near k = (0.37, 1, 0.39) to Γ. The least direct gap is 2.37 eV, at Γ. Spin–orbit coupling, which is left out, may narrow this gap. In our tests on 266 insulators with bismuth, pooled over methods from PBE and r²SCAN to hybrids and G₀W₀, it took 0.45 eV off the gap in the median, and up to 1.7. Here k is in the reciprocal axes of the conventional cell."]}, "run_times": {"this_calculation": ["RPBE single point (10 atoms, 48 k-points, spin-polarised): 5 s on 4 vCPUs (AMD EPYC).", "RPBE relaxation (10 atoms, 48 k-points, 8 steps): 9 s on 4 vCPUs (AMD EPYC).", "RPBE relaxation (10 atoms, 200 k-points, 2 steps): 10 s on 16 vCPUs (Intel Xeon).", "RPBE single point with band energies, 2 runs (10 atoms, 48 k-points): 5 s (bands at 14 k-points) and 7 s (bands at 59 k-points) on 4 vCPUs (AMD EPYC).", "Together these used 4.4 vCPU-minutes."]}}